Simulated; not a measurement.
{"formula": "KDy(SeO4)2", "space_group": "P-3", "property": "effective masses", "method": {"name": "r²SCAN without spin–orbit coupling or phonons, as the bare bands' conductivity masses, averaged over each edge's carriers at 300 K", "program": "Our DFT code and BoltzTraP2 26.3.1"}, "notes": ["A carrier's mass is the harmonic mean over directions.", "The distance to the next band is the least at one k-point, among the states within 0.1 eV of the edge.", "Real 4f levels, which are left out, can lie within the gap, and then take the place of a band edge.", "Coordinates of k are in the reciprocal axes of the conventional cell.", "The remaining notes are on the crystal's structure and ground state.", "Dy is calculated as trivalent, with its 4f electrons held in the core, so their moment and levels are left out. Its PAW file is pslibrary's, regenerated with an added f projector that was set by agreement with VASP.", "The gap in r²SCAN is usually too narrow, but the 4f levels that are left out, above all Pr's and Tb's, can really lie inside a wide gap, and make the real one narrower still."], "caution": "Some of these results are doubtful; see the notes after them.", "structure": {"cell": {"a": 5.455, "c": 7.847}, "sites": [["K", "1a", 0, 0, 0], ["Dy", "1b", 0, 0, 0.5], ["Se", "2d", "1/3", "2/3", 0.246], ["O", "2d", "1/3", "2/3", 0.0407], ["O", "6g", 0.0933, 0.3548, 0.3211]], "relaxed_in": "r²SCAN", "starting_structure": "a calculated one from the Alexandria database"}, "values": {"electron_mass_mₑ": 0.61, "electron_masses_by_direction_mₑ": {"in the ab plane": 0.58, "along c": 0.68}, "electron_density_of_states_mass_mₑ": 0.6, "effective_density_of_conduction_states_at_300_K_per_cm3": 1.2e+19, "conduction_bottom_at": "Γ", "distance_to_the_next_conduction_band_eV": 1.31, "hole_mass_mₑ": 11, "hole_masses_by_direction_mₑ": {"in the ab plane": 12, "along c": 10}, "hole_density_of_states_mass_mₑ": 16, "effective_density_of_valence_states_at_300_K_per_cm3": 1.6e+21, "valence_top_at": "near k = (0.33, 0.33, 0.08)", "distance_to_the_next_valence_band_eV": 0.0}, "ground_state": {"method": "r²SCAN", "program": "our DFT code", "energy_above_hull_meV_per_atom": 34, "magnetic_order_without_4f_moments": "none"}, "notes_on_the_results": {"notes": ["The remaining notes are on the crystal's structure and ground state.", "The crystal lies 34 meV per atom above another structure of this formula, in space group Pna2_1."], "on_the_method": {"known_error": "We have no test on bands as narrow as its holes', whose masses depend strongly on the functional, and whose real carriers often hop as small polarons."}}, "run_times": {"this_property": ["Our DFT code, r²SCAN single point with band energies, 2 runs (12 atoms, 48 k-points): 8 s (bands at 1 k-point) and 19 s (bands at 52 k-points) on 4 vCPUs (Intel Xeon).", "Our DFT code, r²SCAN single point with band energies, 4 runs (12 atoms, 48 k-points): from 5 s (bands at 112 k-points) to 21 s (bands at 320 k-points) on 16 vCPUs, summing to 55 s.", "BoltzTraP2, band interpolation and Boltzmann transport (12 atoms, 6 bands, 415 irreducible k-points): 11 s on 4 vCPUs (Intel Xeon).", "Together these used 17 vCPU-minutes."]}}